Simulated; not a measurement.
{"formula": "C18H14N2O4S", "space_group": "P-1", "property": "band gap", "method": {"name": "HSE06, without phonons or spin–orbit coupling, but for the values that name the coupling", "program": "dft", "known_error": ""}, "notes": ["HSE06's band edges were sought on its k-mesh, at points where the ground state's bands lie at or near their edges, and where its own levels pointed to a narrower gap. So a place that symmetry doesn't fix is usually taken from those bands, and is only rough.", "Coordinates of k are in the reciprocal axes of the conventional cell."], "structure": {"cell": {"a": 6.557, "b": 7.599, "c": 16.491, "alpha": 88.02, "beta": 76.99, "gamma": 72.68}, "sites": [["C", "2i", 0.0083, 0.0644, 0.1979], ["C", "2i", 0.0047, 0.9358, 0.3341], ["C", "2i", 0.0866, 0.0239, 0.7353], ["C", "2i", 0.1017, 0.1489, 0.5921], ["C", "2i", 0.1054, 0.8824, 0.8717], ["C", "2i", 0.2001, 0.1069, 0.1998], ["C", "2i", 0.1945, 0.9818, 0.3362], ["C", "2i", 0.2482, 0.5578, 0.0927], ["C", "2i", 0.2724, 0.6159, 0.6397], ["C", "2i", 0.2922, 0.066, 0.2689], ["C", "2i", 0.2964, 0.4099, 0.4147], ["C", "2i", 0.3513, 0.6932, 0.5667], ["C", "2i", 0.3593, 0.495, 0.3419], ["C", "2i", 0.4064, 0.7808, 0.0389], ["C", "2i", 0.3753, 0.5139, 0.1514], ["C", "2i", 0.419, 0.5208, 0.6873], ["C", "2i", 0.4805, 0.385, 0.8452], ["C", "2i", 0.4621, 0.2507, 0.9041], ["H", "2i", 0.1074, 0.7558, 0.9751], ["H", "2i", 0.0983, 0.6329, 0.6599], ["H", "2i", 0.1266, 0.4148, 0.4389], ["H", "2i", 0.1333, 0.4824, 0.089], ["H", "2i", 0.2335, 0.0592, 0.7372], ["H", "2i", 0.2777, 0.1703, 0.1468], ["H", "2i", 0.2623, 0.9527, 0.3911], ["H", "2i", 0.241, 0.7662, 0.5282], ["H", "2i", 0.237, 0.5726, 0.3094], ["H", "2i", 0.3497, 0.2319, 0.5417], ["H", "2i", 0.4128, 0.8841, -0.0078], ["H", "2i", 0.353, 0.168, 0.9037], ["H", "2i", 0.3631, 0.4021, 0.1926], ["H", "2i", 0.4409, 0.0997, 0.2696], ["O", "2i", 0.0063, 0.7993, 0.9328], ["O", "2i", -0.0211, 0.8101, 0.4686], ["O", "2i", 0.2802, 0.9113, 0.8705], ["O", "2i", 0.2878, 0.1755, 0.5977], ["N", "2i", 0.2605, 0.6901, 0.0378], ["N", "2i", 0.437, 0.317, 0.4597], ["S", "2i", 0.3055, 0.4184, 0.776]], "relaxed_in": "r²SCAN+rVV10", "starting_structure": "a measured one from the Crystallography Open Database"}, "values": {"band_gap_eV": 3.94, "gap_type": "indirect", "valence_top_at": "zone-boundary point k = (0.5, 0.5, 0)", "conduction_bottom_at": "zone-boundary point k = (0, 0.5, −0.5)", "least_direct_gap_eV": 3.98, "least_direct_gap_at": "near k = (−0.27, 0.34, 0.22)", "band_gap_with_spin_orbit_eV": 3.94}, "ground_state": {"method": "r²SCAN+rVV10", "program": "dft", "energy_above_hull_meV_per_atom": 212, "band_gap_eV": 3.2, "magnetic_order": "none"}, "notes_on_the_results": {"notes": ["Spin–orbit coupling doesn't change the gap in r²SCAN on this structure, and so is taken not to change HSE06's.", "The remaining notes are on the crystal's structure and ground state.", "Its volume ends 9% smaller and its cell's b ends 7% shorter than in the measured structure from which it began. The calculation leaves out thermal and zero-point expansion."]}, "run_times": {"this_property": ["HSE06 single point with band energies (78 atoms, 9 k-points, bands at 9 k-points): 24 s on 32 vCPUs (AMD EPYC).", "r²SCAN single point, 2 runs (78 atoms): 8 s (18 k-points) and 48 s (60 k-points) on 16 vCPUs.", "r²SCAN single point with band energies, 3 runs (78 atoms, 18 k-points): from 23 s (bands at 69 k-points) to 44 s (bands at 81 k-points) on 16 vCPUs, summing to 91 s.", "r²SCAN+SOC single point with band energies (78 atoms, 18 k-points, with a search for the band edges over many further k-points): 40 s on 16 vCPUs (AMD EPYC).", "Together these used 63 vCPU-minutes.", "Of these, the runs added for a study of the band edges with spin–orbit coupling (methods run: r²SCAN, r²SCAN+SOC) used 50 vCPU-minutes.", "A calculation may also rest on runs that weren't added for it."]}}